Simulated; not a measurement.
{"series": "The residual resistivity of NiSi (MnP type) with Nb on sites of Ni", "what_changes": "their number", "about": "These values are gathered from the members' own records, and the series may have further members that aren't given here. A pair of members is compared in the methods that have both. The methods disagree on it if two put it in opposite orders, each by more than any stated margin, and it's otherwise too close to tell if one is within that margin. Signs are counted likewise. A percentage is null where the mean size is within the margin. Agreement between methods doesn't show that they're right.", "quantities": [{"quantity": "the residual resistivity, in µΩ·cm", "methods_and_checks": ["The Kubo–Greenwood formula on plane-wave DFT in VASP, with our own extrapolation from an added scattering rate η to none, in three random supercells of about 200 sites, with their atoms at rest after relaxations by a learned potential and then PBEsol. The cells' scatter leaves a value unsure by several per cent or more, in all the methods alike, so close members' order is unsure. We didn't calculate whether a crystal would hold so much disorder. We compared about 680 of our results with about 3 defects for each 100 sites, in PBEsol, with the dilute limit by another method and program, which they needn't match exactly. In hosts with ample carriers, about 530 defects with no spin gave a median of 0.99 times that limit, with four fifths between 0.78 and 1.22 times, and all between 0.3 and 2.5. Another 70 weak scatterers, whose limit is under 5 µΩ·cm, gave 0.8 to 2.3 times, and 34 that were run with spin 0.2 to 1.9. In semimetals and other hosts with few carriers, 46 gave 0.1 to 3.3 times. That leaves out the cases that we call unresolved and ten whose guests lay in another place, and no larger amount was compared. The functionals share these errors, so their spread is no bound on them. This method narrowly passed its lab check on crystals. r²SCAN (or PBEsol, for three with moments) was off by a factor of 1.32 on average, where our limit for passing is 1.35, against the measured residual resistivities of 21 crystals with 2 to 26% of vacancies or solutes. It gave 0.6 to 1.3 times the measured value, but 3.5 times for one nitride whose perfect crystal is unstable. It put in the right order all ten pairs that differ only in amount, and whose measured values differ by over 20%. None had interstitials or exchanged atoms, and none was of NiAl, TiN, Ru, Mo, Rh or Ir."], "members": [{"member": "3.1 for each 100 of all its sites, which is 6% of its Ni sites", "r²SCAN": 95.9, "PBEsol": 94.9, "LDA": 94.4}, {"member": "6.2 for each 100 of all its sites, which is 12% of its Ni sites", "note": "A cell changed its shape by 5%, which a film's surroundings might not allow. A relaxation stopped early, with forces of up to 0.20 eV/Å and pressures of up to 0.3 GPa.", "r²SCAN": 176.0, "PBEsol": 172.0, "LDA": 171.0}, {"member": "12.0 for each 100 of all its sites, which is 24% of its Ni sites", "note": "In the relaxation up to 20% of a cell's atoms on sites moved by over 0.6 Å, so the lattice has partly rebuilt itself, and the name says only how it began. A cell changed its shape by 8%, which a film's surroundings might not allow. A relaxation stopped early, with forces of up to 0.21 eV/Å and pressures of up to 0.2 GPa.", "r²SCAN": 213.0, "PBEsol": 206.0, "LDA": 204.0}], "agreement": {"margin": 2.0, "all methods": {"on_each_member's_sign": {"agree": 3, "disagree": 0}, "on_each_pair's_order": {"agree": 3, "disagree": 0}}, "PBEsol against r²SCAN": {"on_each_member's_sign": {"agree": 3, "disagree": 0}, "on_each_pair's_order": {"agree": 3, "disagree": 0}, "mean_difference": -4.0, "mean_absolute_difference_as_percent_of_the_mean_size": 2.5, "mean_absolute_difference_in_changes_between_members_as_percent_of_their_mean_size": 5.1}, "LDA against r²SCAN": {"on_each_member's_sign": {"agree": 3, "disagree": 0}, "on_each_pair's_order": {"agree": 3, "disagree": 0}, "mean_difference": -5.17, "mean_absolute_difference_as_percent_of_the_mean_size": 3.2, "mean_absolute_difference_in_changes_between_members_as_percent_of_their_mean_size": 6.4}}}]}